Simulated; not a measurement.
{"formula": "C16H20FeN14S2", "space_group": "P-1", "property": "spin–orbit splittings at the band edges", "method": {"name": "r²SCAN with spin–orbit coupling", "program": "dft", "known_error": "In our tests on 11 semiconductors with no atom heavier than tellurium, r²SCAN's split-off energies were typically 5% under the measured ones (in Carrier and Wei, arXiv:cond-mat/0403409), while its gaps are usually too narrow, and its spin splittings have had only one test against measurement (Sakano et al., arXiv:1205.3005)."}, "notes": ["The bands, and so the gap, were made self-consistent with spin–orbit coupling, with no atom moved.", "The crystal has an inversion, which with time reversal keeps every level twofold, so no band's spins are split.", "Coordinates of k are in the reciprocal axes of the conventional cell.", "The remaining notes are on the crystal's structure and ground state.", "The gap in r²SCAN+rVV10 is typically 20 to 30% too narrow, by our tests."], "caution": "Some of these results are doubtful; see the notes after them.", "values": {"r²SCAN_gap_without_the_coupling_eV": 2.72, "r²SCAN_gap_with_the_coupling_eV": 2.7, "valence_top_at": "zone-boundary point k = (0.5, 0, 0)", "conduction_bottom_at": "near k = (0.33, −0.08, 0.5)", "valence_spin_splitting_meV": 0, "valence_spin_splitting_coefficient_α_eV_Å": 0, "conduction_spin_splitting_meV": 0, "conduction_spin_splitting_coefficient_α_eV_Å": 0}, "structure": {"cell": {"a": 7.714, "b": 8.412, "c": 9.504, "alpha": 76.1, "beta": 70.48, "gamma": 63.5}, "sites": [["Fe", "1a", 0, 0, 0], ["C", "2i", 0.1286, 0.31, 0.8893], ["C", "2i", 0.1574, 0.0232, 0.248], ["C", "2i", 0.1744, 0.1722, 0.7118], ["C", "2i", 0.2258, 0.5021, 0.4166], ["C", "2i", 0.3252, 0.6871, 0.8453], ["C", "2i", 0.3519, 0.3393, 0.5037], ["C", "2i", 0.354, 0.5569, 0.2701], ["C", "2i", 0.4479, 0.7889, 0.9538], ["N", "2i", 0.0831, 0.0327, 0.1547], ["N", "2i", 0.0997, 0.1746, 0.86], ["N", "2i", 0.2144, 0.391, 0.7681], ["N", "2i", 0.2426, 0.3013, 0.6563], ["N", "2i", 0.2717, 0.8144, 0.9305], ["N", "2i", 0.3962, 0.3464, 0.1103], ["N", "2i", 0.4774, 0.4095, 0.1786], ["H", "2i", 0.0915, 0.3448, 1.0008], ["H", "2i", 0.1173, 0.4712, 0.391], ["H", "2i", 0.1443, 0.6164, 0.4826], ["H", "2i", 0.1775, 0.0834, 0.6449], ["H", "2i", 0.2289, 0.6605, 0.8025], ["H", "2i", 0.2584, 0.6653, 0.2055], ["H", "2i", 0.4078, 0.2204, 0.4473], ["H", "2i", 0.4568, 0.6017, 0.288], ["H", "2i", 0.4817, 0.3539, 0.5122], ["H", "2i", 0.4587, 0.8694, 0.0206], ["S", "2i", 0.2678, 1.0018, 0.3738]], "relaxed_in": "r²SCAN+rVV10", "starting_structure": "a measured one from the Crystallography Open Database"}, "ground_state": {"method": "r²SCAN+rVV10", "program": "dft", "energy_above_hull_meV_per_atom": 214, "magnetic_order": "none"}, "notes_on_the_results": {"notes": ["Without the coupling, the valence edge at the zone-boundary point k = (0.5, 0, 0) has three levels within 232 meV. With it, the second pair of levels there lies 70 meV lower than the first, and the third 255 meV lower. The closest fit to one threefold level has a split-off energy of 79 meV, with the reverse of the coupling's sign in p orbitals. That doesn't count as a value, since unrelated levels can fit an energy so far under their spread by chance.", "Without the coupling, the conduction edge isn't a threefold level that lies clear of the other bands, so it gets no split-off energy.", "The remaining notes are on the crystal's structure and ground state.", "Its volume ends 9% smaller than in the measured structure from which it began. The calculation leaves out thermal and zero-point expansion.", "An atom of Fe has a shortest bond of 1.91 Å, against 2.11 in the starting structure. So it may have ended in a lower spin state than the real crystal's, and then the structure, moments and gap aren't the real one's."]}, "run_times": {"this_property": ["r²SCAN single point, 2 runs (53 atoms): 8 s (18 k-points) and 22 s (80 k-points) on 16 vCPUs (AMD EPYC).", "r²SCAN single point with band energies, 2 runs (53 atoms, 18 k-points): 21 s (bands at 29 k-points) and 28 s (bands at 94 k-points) on 16 vCPUs (AMD EPYC).", "r²SCAN+SOC single point with band energies (53 atoms, 18 k-points, with a search for the band edges over many further k-points): 31 s on 16 vCPUs (AMD EPYC).", "Together these used 29 vCPU-minutes."]}}